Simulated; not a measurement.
{"formula": "V2MoO6", "space_group": "P4_2/mnm", "property": "orbital make-up of the electronic states", "method": {"name": "r²SCAN+U (U = 1 eV on V and 2.7 eV on Mo), with Löwdin's projections of the states", "program": "our DFT code", "known_error": "In our tests on eleven compounds of Cr to Ni, VASP's U, which acts on other orbitals than our DFT code's, gave the d states 1 to 9 points more of the valence edge, in one made the lowest empty state another band's, and moved the d states' centre up by up to 0.4 eV and the anion's p down by up to 0.6 in the five where those were compared, while another choice of orbitals often changes a share by 10 to 60% of itself."}, "notes": ["Our DFT code projects the states on free atoms' orbitals, made orthogonal by Löwdin's method, and our own script averages over energy, so counts and shares are approximate.", "A shell's centre is the mean energy of the middle 80% of its filled states, over all its element's atoms, and its marks are the means around their 10% and 90% points. Its count includes its share of the bonds, so a formally empty shell has one too.", "What a shell has below the lowest energy that is counted, as in the 2s bands of N, O and F, is left out, so its count can be short.", "Energies are from the Fermi level, and states are counted down to −12 eV. A shell may have gaps between its marks, so its centre is a mean and needn't be a level. Weight in a distant band can pull a mark far out, and the centre too.", "The U lowers the filled states of the shell that it acts on and raises the empty ones, so these figures depend on its size.", "Densities of states are of both spins, and are converged to about 5%, except beside narrow peaks and in dips. Those at the Fermi level are averaged over about 0.1 eV, so beside a steep edge they take in its tail.", "The rest of the states lies in shells that aren't named, such as most elements' outer s, or in no orbital, as between the atoms. Most metals' empty p shells aren't projected on, so their neighbours' counts and shares take in part of that weight.", "The remaining notes are on the crystal's structure and ground state.", "r²SCAN+U can choose the wrong magnetic order, or give one to a crystal that really has none.", "A U can give moments to a compound with one d electron that really has none, as it does the metal SrVO₃, and VO₂, whose ions really pair."], "caution": "The crystal's structure or ground state is in some doubt; see the notes after the results.", "structure": {"cell": {"a": 4.527, "c": 9.125}, "sites": [["V", "4e", 0, 0, 0.334], ["Mo", "2a", 0, 0, 0], ["O", "4f", 0.304, 0.304, 0], ["O", "8j", 0.2991, 0.2991, 0.3311]], "relaxed_in": "r²SCAN+U (U = 1 eV on V and 2.7 eV on Mo)", "starting_structure": "a guess, made by putting other elements into another crystal's structure, and relaxing or resizing it with learned potentials"}, "values": {"filled_shells": {"V 3d": {"electrons_per_atom": 2.9, "centre_eV": -3.48, "lower_mark_eV": -6.6, "upper_mark_eV": -0.6}, "Mo 4d": {"electrons_per_atom": 3.5, "centre_eV": -4.76, "lower_mark_eV": -7.3, "upper_mark_eV": -0.8}, "O 2p": {"electrons_per_atom": 4.9, "centre_eV": -4.51, "lower_mark_eV": -6.7, "upper_mark_eV": -2.5}}, "states_at_the_fermi_level_per_eV_per_atom": 0.17, "mean_states_per_eV_per_atom_in_ranges_from_the_fermi_level": {"−1.5 to 0 eV": 0.28, "−0.3 to 0 eV": 0.17, "0 to 0.3 eV": 0.24, "0 to 1.5 eV": 0.31}, "shares_at_the_fermi_level_percent": {"V 3d": 56, "Mo 4d": 24, "O 2p": 19, "the rest": 1}, "states_at_the_fermi_level_per_eV_per_atom_of_its_element": {"V 3d": 0.44, "Mo 4d": 0.37, "O 2p": 0.049}}, "ground_state": {"method": "r²SCAN+U", "program": "our DFT code", "energy_above_hull_meV_per_atom": 11, "magnetic_order": "ferromagnetic"}, "notes_on_the_results": {"notes": ["Within 1.5 eV of the Fermi level the density of states, per eV and atom and averaged over about 0.1 eV, is highest (0.60) at the upper end of that range. Within 1.5 eV of the Fermi level it is lowest (0.12) at −1.40 eV.", "The remaining notes are on the crystal's structure and ground state.", "The gap depends on the magnetic order: on the k-points of the final runs in r²SCAN+U, an order with opposed spins at +13.8 meV per V or Mo atom has a gap of about 0.3 eV, where the given order has none.", "The electrons with a U may settle in several states, and this is the lowest that a search found in this cell.", "The crystal comes out as a metal with its U, which suits insulators: a U favours moments, and an order of charges or orbitals that would open a gap can be missed."]}, "run_times": {"this_property": ["Our DFT code, r²SCAN+U single point with density of states (18 atoms, 256 k-points, 1,800-point k-mesh for the density of states, spin-polarised): 82 s on 16 vCPUs (AMD EPYC)."]}}